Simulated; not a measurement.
{"material": "amorphous La₅₂Al₄₈ oxynitride with 18% N", "nominal_atomic_percent": {"Al": 20.2, "La": 21.88, "N": 10.42, "O": 47.49}, "how_its_cells_were_made": "The learned potential PET-MAD-S 1.6 cooled 6 melts of about 101 atoms (starting temperature 3500 to 4100 K) at 77 to 90 K/ps, with its pressure corrected to DFT's, to 45% of their starting temperature, and then to 300 K in a few ps. VASP, in r²SCAN+rVV10 without spin, then relaxed each glass's atoms and volume at 0 K. Springs kept the hot anions from pairing. So fast a quench leaves more disorder than a real glass has, and the composition may really crystallise or unmix.", "cell": "Number 6 of 6. One cell's values scatter about the glass's.", "atoms_in_the_cell": {"Al": 20, "La": 22, "N": 10, "O": 48}, "structure": {"method": "A learned potential's quench, last relaxed in r²SCAN+rVV10 by our DFT code.", "cubic_cell_side_angstrom": 11.46, "positions_angstrom": {"Al": [[3.37, 7.51, 10.95], [2.09, 1.67, 7.78], [10.99, 8.44, 3.84], [7.55, 6.58, 7.38], [8.72, 0.37, 7.8], [8.02, 4.82, 1.92], [1.34, 10.72, 5.39], [10.75, 5.72, 6.1], [4.99, 9.2, 1.28], [4.49, 6.61, 8.07], [8.67, 4.67, 10.24], [2.27, 4.99, 7.19], [11.21, 5.84, 9.06], [8.23, 2.06, 0.61], [4.3, 3.49, 9.04], [0.41, 8.61, 10.47], [9.23, 9.79, 10.01], [5.2, 0.62, 1.74], [9.63, 11.13, 4.75], [6.42, 10.13, 3.62]], "La": [[7.96, 7.07, 4.18], [10.45, 6.76, 1.25], [6.89, 9.45, 6.86], [2.73, 1.15, 11.3], [2.82, 1.57, 3.79], [10.52, 1.97, 9.84], [7.51, 3.56, 7.43], [1.52, 4.59, 10.96], [11.12, 2.58, 5.99], [7.0, 7.46, 10.17], [8.7, 10.37, 1.55], [7.43, 1.79, 3.8], [11.14, 2.37, 2.11], [10.64, 8.82, 7.06], [2.74, 9.75, 8.42], [3.72, 8.61, 5.07], [6.13, 0.28, 10.3], [4.86, 1.01, 6.93], [5.06, 4.72, 5.06], [4.62, 4.38, 1.27], [1.96, 9.8, 2.05], [1.43, 5.38, 3.61]], "N": [[6.83, 1.05, 1.02], [4.39, 10.86, 0.61], [11.17, 10.11, 4.58], [8.03, 10.9, 3.91], [3.15, 0.63, 8.91], [3.56, 6.15, 6.47], [1.83, 0.93, 6.08], [7.98, 5.52, 8.82], [6.02, 2.62, 5.56], [6.1, 7.59, 8.03]], "O": [[9.25, 10.82, 6.49], [0.9, 4.87, 6.0], [3.5, 4.46, 3.26], [0.56, 2.33, 8.24], [0.98, 3.04, 3.88], [3.45, 7.56, 9.2], [9.23, 2.01, 7.6], [6.98, 0.12, 7.99], [9.67, 1.02, 0.67], [5.63, 2.36, 8.77], [4.54, 10.09, 6.76], [9.85, 1.4, 4.32], [8.8, 8.63, 8.81], [5.37, 0.12, 3.46], [10.68, 6.56, 7.61], [8.21, 5.55, 0.29], [6.45, 5.01, 2.7], [6.08, 8.77, 4.7], [7.67, 9.93, 10.87], [8.28, 2.95, 10.54], [6.95, 5.57, 6.02], [4.17, 2.08, 1.77], [0.35, 4.85, 1.63], [3.57, 3.29, 10.66], [8.56, 3.16, 1.95], [4.85, 5.12, 8.93], [10.44, 4.53, 9.99], [2.6, 10.54, 4.15], [1.52, 0.72, 2.05], [10.83, 7.07, 4.96], [3.11, 3.3, 7.59], [0.05, 6.89, 10.46], [3.88, 8.65, 2.57], [0.43, 9.42, 8.96], [9.55, 8.41, 2.78], [8.45, 7.72, 6.3], [3.13, 6.01, 0.39], [0.76, 2.44, 11.41], [0.75, 7.78, 2.73], [10.4, 9.25, 11.31], [9.51, 11.34, 9.28], [9.64, 4.4, 5.96], [1.69, 9.28, 6.39], [9.19, 5.69, 2.84], [6.58, 9.33, 2.04], [2.01, 8.73, 11.22], [1.39, 5.26, 8.7], [5.0, 8.02, 11.45]]}}, "density": {"method": "The volume that VASP's r²SCAN+rVV10 gave after the learned potential's quench.", "known_error": "It was 4% from the measured density (root mean square) in 45 oxide glasses and dense films.", "g_per_cm3": 4.97}, "thermal_conductivity": {"method": "Calculated by the harmonic theory of Allen and Feldman, in r²SCAN+rVV10 without spin, by our plane-wave PAW DFT code. That relaxed the cell's atoms again at its volume, to 0.003 eV/Å, and found its force constants by perturbation theory, at 500 eV and Γ. They were interpolated to 4×4×4 wavevectors, with the long-ranged forces of the Born charges. A mode's diffusivity sums its couplings to the others by the heat flux, and we gave that sum's delta function a Gaussian's standard deviation of 1.1 meV, which is four spacings of the lower half of the modes. The modes have Bose–Einstein statistics, and the structure is frozen at every temperature. Anharmonicity, the long free paths of sound waves, any electrons' heat and a film's interfaces are left out.", "known_error": "It usually reads low, and it failed its check on films. For about 55 bulk oxide glasses at room temperature, it gave a median 0.8 of the measured value, and 0.65 to 1.1 for eight in ten. About a quarter of those were measured as diffusivities, which we multiplied by our own heat capacities. For 19 oxide and nitride films the median was 0.8 too, but that range was 0.5 to 1.6, and it predicted the changes between one laboratory's films no better than assuming none. In–Zn and In–Ga–Zn oxides read 0.45 to 0.75, and no oxide of Hf or Zr could be checked. Other temperatures are nearly unchecked, and the cold values can be much lower still, as Si₃N₄'s was at 100 K.", "at_300_k_w_per_m_k": 0.714, "along_x_y_and_z_at_300_k_w_per_m_k": [0.719, 0.703, 0.721], "by_temperature_w_per_m_k": {"100 K": 0.352, "150 K": 0.492, "200 K": 0.594, "250 K": 0.665, "300 K": 0.714, "400 K": 0.776, "500 K": 0.809, "600 K": 0.83}}, "dielectric_response": {"method": "Perturbation theory in r²SCAN+rVV10 by our DFT code, on a shifted 2×2×2 mesh, with the ions' part from the harmonic modes at Γ. One soft mode can dominate that part in a cell.", "known_error": "These weren't themselves checked against measurements. In 356 oxide cells both constants were a median 2% above those of a method in VASP, whose static constant erred by about 25% against measured oxides. That one was 1.6 to 1.8 times too high for five of nine films with much La or Zr, and only 0.4 to 0.6 of the four highest measured constants, those of Nb₂O₅, SrTa₂O₆, LaLuO₃ and a bismuth borate.", "electronic_dielectric_constant": 3.95, "static_dielectric_constant": 16.1, "mean_born_charges_e": {"Al": 2.55, "La": 3.93, "N": -2.74, "O": -2.29}}, "run_times": ["r²SCAN+rVV10 relaxation, perturbation theory with a field and Allen–Feldman sums in our DFT code (100 atoms): 447 s on 16 vCPUs (AMD EPYC)."]}